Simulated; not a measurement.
{"formula": "BiBO3", "space_group": "P2/c", "property": "refractive index and optical absorption", "method": {"name": "r²SCAN by independent particles, moved to HSE06's gap, without excitons, local fields, phonons or spin–orbit coupling", "program": "dft", "known_error": "In our tests on 54 crystals with direct gaps over 1.2 eV, it missed the refractive index measured below the gap by 3% on average, while Abbe numbers were about a quarter too high, and absorption near the edge was often only half the measured."}, "notes": ["Local fields, which are strong in a molecule or a molecular ion, would lower the index most along its bonds, and can halve the birefringence. If p, d or f levels of Bi form a band edge, spin–orbit coupling mixes them, which can brighten a weak or forbidden transition, though not one that parity forbids, and can shrink the spread between polarisations.", "The onsets share the error of HSE06's gap. In our tests on 56 compounds of Tl, Pb or Bi, HSE06 without spin–orbit coupling missed the measured gap by 0.5 eV on average, and was usually too wide.", "Coordinates of k are in the reciprocal axes of the conventional cell.", "The remaining notes are on the crystal's structure and ground state.", "With spin–orbit coupling a gap in r²SCAN is usually too narrow, so it needn't be nearer the real one than the gap without."], "caution": "Some of these results are doubtful; see the notes after them.", "structure": {"cell": {"a": 4.425, "b": 4.861, "c": 6.262, "beta": 105.62}, "sites": [["Bi", "2e", 0, 0.2221, 0.25], ["B", "2f", 0.5, 0.7148, 0.25], ["O", "2f", 0.5, 0.4352, 0.25], ["O", "4g", 0.2374, 0.1416, 0.6313]], "relaxed_in": "r²SCAN", "starting_structure": "a calculated one from the Alexandria database"}, "values": {"refractive_index_at_long_wavelengths": 2.07, "electronic_permittivity": 4.3, "refractive_index_at_589_nm": 2.14, "refractive_index_at_589_nm_by_polarisation": {"at 9° from c": 2.07, "along b": 2.12, "nearly perpendicular to the bc plane": 2.21}, "birefringence_at_long_wavelengths": 0.124, "birefringence_at_589_nm": 0.138, "abbe_number": 25, "onset_of_direct_absorption_at_1_per_μm_eV": 4.1, "onset_above_band_gap_eV": 0.32, "onset_of_direct_absorption_at_10_per_μm_eV": 4.72, "direct_absorption_at_589_nm_per_μm": 0, "efficiency_of_an_ideal_solar_cell_0.5_μm_thick_by_direct_absorption_percent": 0.0}, "ground_state": {"method": "r²SCAN", "program": "dft", "energy_above_hull_meV_per_atom": 24, "magnetic_order": "none"}, "notes_on_the_results": {"notes": ["Every transition is moved up by 0.71 eV, which makes the least direct gap 4.02 eV, as in HSE06. The band gap in HSE06 is 3.79 eV, and without phonons nothing is absorbed between the two.", "The transition across r²SCAN's least direct gap, at the zone-boundary point k = (0.5, 0, 0), is forbidden or nearly so: its Kane energy 2|p|²/m is under 0.01 eV. The first transition at that point whose mean Kane energy is 1 eV or more lies 0.08 eV higher.", "Some polarisation reaches 1 per μm at 4.04 eV, and at 4.60 eV all of them do, a spread of 0.55 eV. The first polarisation lies at 28° from a and the last at 48° from c, 85° apart.", "Up to 11 eV, the mean ε₂, smoothed by 0.1 eV, has a peak of 7.8 at 7.0 eV.", "Spin–orbit coupling, which is left out, narrows the least direct gap by 0.67 eV, and may move the onsets by as much.", "The remaining notes are on the crystal's structure and ground state.", "Another structure of this formula, a measured one (COD 7209481) in space group P2_1/c, lies 24 meV per atom below the crystal.", "Without spin–orbit coupling, a wide gap in r²SCAN of an oxide of Bi is typically within about 10% of the measured edge of absorption."]}, "run_times": {"this_property": ["HSE06 single point with band energies (10 atoms, 40 k-points, bands at 4 k-points): 8 s on 16 vCPUs (AMD EPYC).", "r²SCAN single point with independent-particle optics (10 atoms, 144 k-points, 72-point k-mesh for the optics, 66 bands, k·p interpolation between the k-points): 25 s on 4 vCPUs (AMD EPYC).", "r²SCAN single point with independent-particle optics (10 atoms, 144 k-points, 1 k-point for the optics, 16 empty bands): 11 s on 4 vCPUs (AMD EPYC).", "Together these used 4.5 vCPU-minutes."]}}